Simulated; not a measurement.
{"formula": "Ta2Nb4Au3C3", "space_group": "C2/c", "property": "Bader charges", "method": {"name": "r²SCAN, with Bader's analysis of the density", "program": "our DFT code", "known_error": "In our tests on over 100 crystals, our DFT code's and VASP's mean charges of an element differed by 0.01 e in the median, and by about 0.3 e at most, in perchlorates, where our DFT code's match a calculation with all the electrons."}, "notes": ["A Bader charge is not an oxidation state: in a salt it's usually smaller, and in an alloy it also counts how the atoms share the space.", "Our own script averages the atoms' charges, and gives any maximum of the density on a bond between two like atoms of a non-metal or metalloid to those atoms.", "Electrons between the atoms, as in an electride, count as an atom's unless the density has a maximum there.", "The values leave out spin–orbit coupling."], "structure": {"cell": {"a": 9.464, "b": 5.468, "c": 14.173, "beta": 102.87}, "sites": [["Ta", "8f", 0.0556, 0.0839, 0.9145], ["Nb", "8f", 0.1122, 0.4184, 0.0863], ["Nb", "8f", 0.2204, 0.4158, 0.4137], ["Au", "4e", 0, 0.5896, 0.25], ["Au", "8f", 0.1635, 0.0803, 0.2497], ["C", "4c", 0.25, 0.25, 0], ["C", "8f", 0.0822, 0.2467, 0.5]], "relaxed_in": "r²SCAN", "starting_structure": "a calculated one from the Open Quantum Materials Database"}, "values": {"mean_charges_e": {"Ta": 1.59, "Nb": 1.47, "Au": -1.05, "C": -1.97}, "mean_basin_volumes_Å3": {"Ta": 13.0, "Nb": 12.9, "Au": 22.5, "C": 11.2}}, "ground_state": {"method": "r²SCAN", "program": "our DFT code", "energy_above_hull_meV_per_atom": 17, "magnetic_order": "none"}, "run_times": {"this_property": ["Our DFT code, r²SCAN single point with Bader charges (24 atoms, 243 k-points): 29 s on 16 vCPUs (AMD EPYC)."]}}